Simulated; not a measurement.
{"formula": "K4Nb6O17", "space_group": "Pnma", "property": "the electronic and static permittivities, Born charges and optical vibrations at Γ", "method": {"name": "the dielectric response, starting from the crystal as relaxed in r²SCAN", "program": "our DFT code", "run_in": "r²SCAN", "as_run": ["Our DFT code calculated the response to a field and the vibrations at Γ by perturbation theory in r²SCAN, for the relaxed crystal."], "by_quantity": ["birefringence: r²SCAN, of the electrons alone, at long wavelengths; in size", "refractive index: r²SCAN, of the electrons alone, at long wavelengths"], "in_general": "Perturbation theory gives the electronic permittivity and, except in most magnets, the Born charges. Where it can't take the ground state's functional, another stands in. Harmonic vibrations give the ions' part. Against measurements, r²SCAN's electronic permittivity was typically 5% off (HSE06's 2%), at worst 31% high or 66% low, and the top frequency 3%. Across 120 crystals, r²SCAN's static permittivity was typically 4% off below 20, and 21% above. Our DFT code gives the electrons' response and force constants. A repeat uses VASP. Our own scripts take slopes where runs give only forces or Berry phases, impose symmetry and sum rules, find the modes, and apply Gonze and Lee's formulas."}, "notes": ["Our DFT code calculated the response to a field and the vibrations at Γ by perturbation theory in r²SCAN, for the relaxed crystal."], "caution": "Some of these results are doubtful; see the notes after them.", "structure": {"cell": {"a": 33.088, "b": 7.829, "c": 6.496}, "sites": [["K", "4c", 0.0192, 0.25, 0.2214], ["K", "4c", 0.084, 0.25, 0.6629], ["K", "4c", 0.2174, 0.25, 0.3479], ["K", "4c", 0.281, 0.25, 0.8466], ["Nb", "4c", 0.4051, 0.25, 0.3574], ["Nb", "4c", 0.4514, 0.25, 0.8143], ["Nb", "8d", 0.1259, 0.0069, 0.2341], ["Nb", "8d", 0.1748, 0.0025, 0.7907], ["O", "4c", 0.0036, 0.25, 0.6286], ["O", "4c", 0.1199, 0.25, 0.211], ["O", "4c", 0.1694, 0.25, 0.7727], ["O", "4c", 0.3424, 0.25, 0.2813], ["O", "4c", 0.3805, 0.25, 0.6946], ["O", "4c", 0.4296, 0.25, 0.1056], ["O", "4c", 0.4545, 0.25, 0.5107], ["O", "8d", 0.068, 0.5118, 0.3057], ["O", "8d", 0.1087, 0.5125, 0.9091], ["O", "8d", 0.1488, 0.0033, 0.4937], ["O", "8d", 0.1793, 0.5018, 0.0889], ["O", "8d", 0.2255, 0.5238, 0.707]], "relaxed_in": "r²SCAN", "starting_structure": "a measured one from the Crystallography Open Database"}, "values": {"electronic_permittivity": 3.75, "static_permittivity": 21.8, "refractive_index": 1.936, "birefringence": 0.194, "lowest_optical_vibration_at_Γ_in_cm⁻¹": 18, "highest_vibration_at_Γ_without_the_longitudinal_shift_in_cm⁻¹": 918, "highest_vibration_at_Γ_with_the_longitudinal_shift_in_cm⁻¹": 937}, "notes_on_the_results": {"notes": ["Electronic permittivity ε∞, with the ions held: 3.26 along a, 4.00 along b and 3.98 along c, with a mean of 3.75. Well below the gap and above the vibrations, the mean gives a refractive index of 1.936, and the birefringence is 0.194.", "Born charges in e, as means over directions, with their range over an element's sites: K +1.28 to +1.29, Nb +4.98 to +6.45, O −3.15 to −1.83.", "Static permittivity, with the ions free and the cell held: 9.30 along a, 33.9 along b and 22.1 along c, with a mean of 21.8. Of the 18.0 that the ions add to the mean, 1.67 comes from the vibration at 82 cm⁻¹ (kinetic energy 76% Nb and 14% O), 1.61 from that at 175 cm⁻¹ (75% O and 24% Nb) and 1.45 from that at 160 cm⁻¹ (61% O, 28% Nb and 12% K). The lowest vibration that adds 0.1 or more is at 70 cm⁻¹ (57% Nb, 24% K and 19% O), and adds 0.81. The polar vibrations' mean frequency, weighted by what each adds and taken over inverse squares, is 131 cm⁻¹. That leaves out those under 70 cm⁻¹, which together add only 0.04.", "Optical vibrations at Γ, without the longitudinal shift, run from 18 to 918 cm⁻¹, and number 321. The lowest one's kinetic energy is 58% Nb, 26% O and 15% K, and the highest one's 85% O and 15% Nb. With the field that a long polar wave brings, the highest frequency in any direction is 937 cm⁻¹, and that vibration's kinetic energy is 92% O.", "The lowest frequency is too near zero to tell whether the crystal would distort, since for such a vibration a real one under 20 cm⁻¹ can't be told from an imaginary one."], "on_the_method": {"caveats": ["The lowest frequency is too near zero to tell whether the crystal would distort, since for such a vibration a real one under 20 cm⁻¹ can't be told from an imaginary one."]}}, "run_times": {"this_calculation": ["Our DFT code, r²SCAN DFPT Γ-point phonons, permittivity and Born charges with their ground state (108 atoms, 12 k-points, further k-points of its own for the field's response): 40 min on 16 vCPUs (AMD EPYC)."]}}